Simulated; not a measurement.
{"formula": "ScRh", "space_group": "Pm-3m", "property": "Seebeck coefficient against doping and temperature", "of": {"carriers": "holes"}, "method": {"name": "Boltzmann equation at a constant relaxation time, on r²SCAN's bands with spin–orbit coupling", "program": "The DFT code and BoltzTraP2 26.3.1", "known_error": "In our tests on six undoped semimetals at 300 K, it had the wrong sign in four, and missed the measured coefficients by 9 to 177 μV/K. In later tests with the DFT code on ScAs and WSi₂, whose bands overlap by over 1 eV, it had the right signs, and missed their small coefficients by up to 7 μV/K. Our only test on a doped crystal whose bands overlap by over 0.1 eV in r²SCAN was Cu₃SbSe₄, which is really a semiconductor, and there it missed measured coefficients by up to 340 μV/K."}, "notes": ["Each mass is that of one parabolic band with as many holes and the same conductivity or Seebeck coefficient. Those are of the holes alone, and count the undoped crystal's own among them.", "While one sign of carrier conducts, the coefficient depends on how the relaxation time changes with energy, and not on its length. The second set of values has scattering in proportion to the density of states, which in doped crystals missed measurements by more, nearly always falling short, and sometimes had the wrong sign. Among undoped semimetals it had the measured sign in CoSi, NbP, NbAs, TaAs and ScAs, but on r²SCAN's bands not in Fe₂VAl.", "Doping only moves the Fermi level in the static crystal's bands, which is crude at 10²¹ per cm³. Phonon drag and polarons are left out, and whether the crystal can be so doped or so heated isn't calculated."], "caution": "Some of these results are doubtful; see the notes after them.", "structure": {"cell": {"a": 3.21}, "sites": [["Sc", "1a", 0, 0, 0], ["Rh", "1b", 0.5, 0.5, 0.5]], "relaxed_in": "r²SCAN", "starting_structure": "a measured one from the Crystallography Open Database"}, "values": {"net_doping_per_cm3": [1e+18, 1e+19, 1e+20, 1e+21], "seebeck_coefficient_microvolt_per_K": {"300 K": [-2, -2, -2, 0], "600 K": [-5, -5, -5, 0], "900 K": [-8, -8, -8, -1]}, "seebeck_coefficient_with_scattering_by_density_of_states_microvolt_per_K": {"300 K": [7, 7, 7, 7], "600 K": [15, 15, 15, 13], "900 K": [21, 21, 21, 19]}, "conductivity_over_relaxation_time_1e18_per_ohm_m_s": {"300 K": [400, 400, 400, 400], "600 K": [410, 410, 410, 410], "900 K": [420, 420, 420, 420]}, "undoped_seebeck_coefficient_microvolt_per_K": {"300 K": -2, "600 K": -5, "900 K": -8}, "undoped_seebeck_coefficient_with_scattering_by_density_of_states_microvolt_per_K": {"300 K": 7, "600 K": 15, "900 K": 21}, "undoped_conductivity_over_relaxation_time_1e18_per_ohm_m_s": {"300 K": 400, "600 K": 410, "900 K": 420}, "undoped_carriers_of_each_sign_per_cm3": {"300 K": 2.3e+21, "600 K": 2.4e+21, "900 K": 2.5e+21}, "fermi_level_below_the_valence_band_top_eV": {"300 K": [0.56, 0.56, 0.57, 0.63], "600 K": [0.57, 0.57, 0.57, 0.63], "900 K": [0.58, 0.58, 0.58, 0.64]}, "conductivity_mass_in_electron_masses": {"300 K": [0.25, 0.25, 0.25, 0.27], "600 K": [0.26, 0.26, 0.26, 0.27], "900 K": [0.27, 0.27, 0.27, 0.28]}, "seebeck_mass_in_electron_masses": {"300 K": [0.81, 0.81, 0.8, 0.76], "600 K": [0.9, 0.9, 0.89, 0.85], "900 K": [0.96, 0.96, 0.96, 0.93]}, "doping_at_that_power_factor_per_cm3": {"300 K": 1e+21}, "seebeck_coefficient_at_that_power_factor_microvolt_per_K": {"300 K": 0}, "overlap_of_these_bands_eV": 1.17}, "ground_state": {"method": "r²SCAN", "program": "dft", "energy_above_hull_meV_per_atom": 0, "magnetic_order": "none"}, "notes_on_the_results": {"notes": ["The undoped crystal's own electrons and holes change the coefficient by 10 μV/K or more up to 10²¹ per cm³ at 300 K, up to 10²¹ at 600 K and up to 10²¹ at 900 K, and the second set's often at heavier doping and lower temperature too. Those values, of which some even have their sign reversed, hang on the overlap, and on giving electrons and holes the same relaxation time.", "The bands have an overlap of 1.17 eV, against an overlap of 1.17 eV without spin–orbit coupling. A narrow gap or an overlap can change much with the method, and these results with it.", "Within 0.3 eV of their top, the valence bands have maxima at M (3 valleys). Valleys with a barrier of under 15 meV between them count as one.", "BoltzTraP2 interpolated the bands from 704 k-points that symmetry leaves distinct, and misses further points in and around the overlap by about 6 meV.", "If the real crystal has a gap, even HSE06 may leave it too narrow or closed, since the structure was relaxed without one, which can move the bonds that set it.", "The undoped values hang on the overlap, and the coefficient above all on the assumption that electrons and holes have the same relaxation time. At 300, 600 and 900 K the two sets disagree even in its sign, so the bands alone don't settle it.", "The highest power factor is sought among the dopings of 10¹⁷ to 10²¹ per cm³ that give the coefficient the carriers' own sign, and leave the Fermi level within 0.5 eV of the overlap. At 300 K it is still rising at one of those limits. At 600 and 900 K there is no such doping. At 300 K its coefficient is under 100 μV/K in size, so the carriers' own conduction of heat would leave a poor thermoelectric."]}, "run_times": {"this_property": ["r²SCAN+SOC single point with band energies, 4 runs (2 atoms, 1,458 k-points): from 11 s (bands at 177 k-points) to 20 s (bands at 256 k-points) on 4 vCPUs, summing to 55 s.", "BoltzTraP2, band interpolation and Boltzmann transport (2 atoms, 6 bands, 704 irreducible k-points): 50 s on 4 vCPUs (AMD EPYC).", "BoltzTraP2, band interpolation and search for valleys (2 atoms, 6 bands, 704 irreducible k-points): 47 s on 4 vCPUs (AMD EPYC).", "Together these used 10 vCPU-minutes."]}}